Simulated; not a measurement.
{"formula": "PdSnSb", "space_group": "P2_1/c", "property": "Mössbauer parameters", "of": {"nucleus": "121Sb"}, "method": {"name": "r²SCAN", "program": "dft", "known_error": "In our tests its isomer shifts missed 16 measured ones by 0.5 mm/s on average, and its quadrupole couplings missed 83 measured ones of various elements, three of them Sb's, by 10% in the median."}, "notes": ["The parameters are for atoms at rest. Velocities are for the γ ray of 37.13 keV. The coupling is eQVzz, for the ground level's tabulated quadrupole moment Q of −543 mb (Stone, IAEA, INDC(NDS)-0833, 2021).", "The isomer shift is against InSb, from the density at the nucleus by a straight line that is fitted to the measured shifts of 16 sites. In our tests that line put InSb itself at +0.47 mm/s, and not at zero. How well it ranks similar crystals hasn't been tested.", "Spin–orbit coupling is left out, which can move the gradients at and beside Sn and Sb. In our tests it moved some heavy elements' by next to nothing, and Bi's in Bi₂Se₃ by over half."], "structure": {"cell": {"a": 6.795, "b": 6.755, "c": 6.906, "beta": 119.58}, "sites": [["Pd", "4e", 0.2409, 0.0038, 0.0076], ["Sn", "4e", 0.1577, 0.6424, 0.823], ["Sb", "4e", 0.3422, 0.1317, 0.6936]], "relaxed_in": "r²SCAN", "starting_structure": "a guess, made by putting other elements into another crystal's structure, and relaxing or resizing it with learned potentials"}, "values": {"sites": {"Sb": {"isomer_shift_mm_per_s": -0.73, "quadrupole_coupling_mm_per_s": -4.56, "Vzz_1e21_V_per_m2": 10.4, "asymmetry": 0.28, "Vzz_axis": "along a"}}}, "ground_state": {"method": "r²SCAN", "program": "dft", "energy_above_hull_meV_per_atom": 0, "magnetic_order": "none"}, "notes_on_the_results": {"notes": ["By Löwdin's projections, Sb's valence shell holds 1.68 s and 3.33 p electrons, of which the p orbital along the axis of Vzz holds 1.06 electrons, and the two across it 1.14 each on average. These counts move charge from anions to cations, so they compare only between sites with like neighbours, and to about 0.03 electron. In our tests an imbalance of under 0.2 electron followed the gradient poorly. In a few test crystals an s electron was worth about −19 mm/s of shift, and a p electron +1."]}, "run_times": {"this_property": ["r²SCAN single point with electric field gradients, 2 runs (12 atoms): 12 s (300 k-points) and 33 s (720 k-points) on 16 vCPUs.", "r²SCAN single point (12 atoms, 300 k-points): 28 s on 16 vCPUs (AMD EPYC).", "Together these used 19 vCPU-minutes."]}}